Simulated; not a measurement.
{"formula": "Ca5Cu2Ga", "space_group": "I4/mcm", "property": "plasma frequency and Fermi velocity", "method": {"name": "r²SCAN", "program": "The DFT code and BoltzTraP2 26.3.1", "known_error": "In our tests on 28 metals, its plasma frequencies missed the measured ones by 13% in the median and were mostly too high, most of all in the magnets Fe and FeSn, at 1.7 and 2.6 times the measured."}, "notes": ["BoltzTraP2 interpolated the bands from 2266 irreducible k-points. The sums over the Fermi surface are at 300 K, without spin–orbit coupling. The plasma frequency is Drude's, unscreened. All electrons are taken to have one mean free path λ, which isn't calculated. Correlations that make electrons heavier are left out."], "values": {"plasma_frequency_eV": 2.41, "rms_fermi_velocity_1e5_m_per_s": 3.24, "resistivity_times_mean_free_path_1e-16_ohm_m2": 29.4, "lowest_plasma_frequency_eV": 2.38, "highest_plasma_frequency_eV": 2.42, "resistivity_times_mean_free_path_along_best_axis_1e-16_ohm_m2": 28.4, "resistivity_times_mean_free_path_along_worst_axis_1e-16_ohm_m2": 31.7}, "structure": {"cell": {"a": 7.744, "c": 14.64}, "sites": [["Ca", "4c", 0, 0, 0], ["Ca", "16l", 0.175, 0.675, 0.143], ["Cu", "8h", 0.3906, 0.8906, 0], ["Ga", "4a", 0, 0, 0.25]], "relaxed_in": "r²SCAN", "starting_structure": "a calculated one from the Alexandria database"}, "ground_state": {"method": "r²SCAN", "program": "dft", "energy_above_hull_meV_per_atom": 6, "magnetic_order": "none"}, "notes_on_the_results": {"notes": ["The plasma frequency is 2.42 eV in the ab plane and 2.38 along c, with a root mean square of 2.41. On their own k-mesh, these sums have 0.58 states per eV and atom at the Fermi level.", "The resistivity times λ is 28.4 × 10⁻¹⁶ Ω m² in the ab plane and 31.7 along c, with a harmonic mean of 29.4."]}, "run_times": {"this_property": ["r²SCAN single point with band energies, 13 runs (16 atoms, 5×5×5 k-mesh): from 11 s (bands at 27 k-points) to 74 s (bands at 851 k-points) on 16 vCPUs (AMD EPYC), summing to 8.9 min.", "BoltzTraP2, band interpolation and Boltzmann transport, 6 runs (16 atoms): from 3 s (10 bands, 27 irreducible k-points) to 47 s (11 bands, 2,266 irreducible k-points) on 4 vCPUs (AMD EPYC), summing to 70 s.", "Together these used 2.5 vCPU-hours."]}}